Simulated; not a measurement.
{"formula": "Ca2LaFe2GaO8", "space_group": "Pm", "property": "orbital make-up of the electronic states", "method": {"name": "r²SCAN+U (U = 2.5 eV on Fe), with Löwdin's projections of the states", "program": "our DFT code", "known_error": "In our tests on eleven compounds of Cr to Ni, VASP's U, which acts on other orbitals than our DFT code's, gave the d states 1 to 9 points more of the valence edge, in one made the lowest empty state another band's, and moved the d states' centre up by up to 0.4 eV and the anion's p down by up to 0.6 in the five where those were compared, while another choice of orbitals often changes a share by 10 to 60% of itself."}, "notes": ["Our DFT code projects the states on free atoms' orbitals, made orthogonal by Löwdin's method, and our own script averages over energy, so counts and shares are approximate.", "A shell's centre is the mean energy of the middle 80% of its filled states, over all its element's atoms, and its marks are the means around their 10% and 90% points. Its count includes its share of the bonds, so a formally empty shell has one too.", "What a shell has below the lowest energy that is counted, as in the 2s bands of N, O and F, is left out, so its count can be short.", "Energies are from the valence-band top, and states are counted down to −12 eV, or −17 for Ga 4s. A shell may have gaps between its marks, so its centre is a mean and needn't be a level. Weight in a distant band can pull a mark far out, and the centre too.", "The U lowers the filled states of the shell that it acts on and raises the empty ones, so these figures depend on its size.", "The shares of the highest filled and the lowest empty state are means over any states that are degenerate with them. Those within 0.3 eV can differ, since a flatter band nearby can outweigh that state.", "The rest of the states lies in shells that aren't named, such as most elements' outer s, or in no orbital, as between the atoms. Most metals' empty p shells aren't projected on, so their neighbours' counts and shares take in part of that weight.", "The empty d shell of Ca is projected on for the shares, and not for the counts.", "The d shells of Ca and La are wide enough to take in part of the neighbours' states, so their weight in the filled states can be too high.", "The f shell of La is empty in the free atom, so its count is mixed in from other states, and its weight in the filled states depends much on the projection.", "The remaining notes are on the crystal's structure and ground state.", "In our tests on oxides, the gap in r²SCAN with a U missed measured ones by 0.5 eV on average, and was about as often too wide as too narrow.", "r²SCAN+U can choose the wrong magnetic order, or give one to a crystal that really has none."], "values": {"filled_shells": {"La 5d": {"electrons_per_atom": 1.1, "centre_eV": -2.95, "lower_mark_eV": -5.1, "upper_mark_eV": -1.5}, "La 4f": {"electrons_per_atom": 0.2, "centre_eV": -2.12, "lower_mark_eV": -4.4, "upper_mark_eV": -1.1}, "Fe 3d": {"electrons_per_atom": 5.7, "centre_eV": -5.69, "lower_mark_eV": -6.9, "upper_mark_eV": -1.9}, "Ga 4s": {"electrons_per_atom": 0.5, "centre_eV": -6.39, "lower_mark_eV": -7.5, "upper_mark_eV": -3.5}, "Ga 4p": {"electrons_per_atom": 0.7, "centre_eV": -4.13, "lower_mark_eV": -5.9, "upper_mark_eV": -2.1}, "O 2p": {"electrons_per_atom": 5.1, "centre_eV": -2.65, "lower_mark_eV": -5.3, "upper_mark_eV": -1.1}}, "shares_within_0.3_eV_of_the_valence_band_top_percent": {"O 2p": 77, "Fe 3d": 17, "Ga 4p": 1, "the rest": 4}, "shares_within_0.3_eV_of_the_conduction_band_bottom_percent": {"Fe 3d": 86, "O 2p": 10, "Ca 3d": 2, "La 5d": 1, "La 4f": 1, "the rest": 2}, "shares_of_the_highest_filled_state_percent": {"O 2p": 78, "Fe 3d": 16, "Ga 4p": 1, "the rest": 4}, "shares_of_the_lowest_empty_state_percent": {"Fe 3d": 88, "O 2p": 8, "Ca 3d": 2, "the rest": 2}}, "structure": {"cell": {"a": 5.479, "b": 11.224, "c": 5.566, "beta": 90.05}, "sites": [["Ca", "2c", 0, 0.3144, 0], ["Ca", "2c", 0.5004, 0.3147, 0.455], ["La", "1a", 0.0538, 0, 0.9831], ["La", "1a", 0.5524, 0, 0.4699], ["Fe", "1b", 0.4763, 0.5, 0.9132], ["Fe", "1b", 0.9761, 0.5, 0.5423], ["Fe", "2c", 0.03, 0.177, 0.4871], ["Ga", "2c", 0.5304, 0.1757, 0.9699], ["O", "1a", 0.0254, 0, 0.5451], ["O", "1a", 0.5231, 0, 0.9033], ["O", "1b", 0.1323, 0.5, 0.8503], ["O", "1b", 0.6317, 0.5, 0.6048], ["O", "2c", 0.063, 0.3574, 0.4005], ["O", "2c", 0.2563, 0.2006, 0.7576], ["O", "2c", 0.3053, 0.1497, 0.2449], ["O", "2c", 0.5632, 0.3563, 0.0548], ["O", "2c", 0.7522, 0.2001, 0.7021], ["O", "2c", 0.801, 0.1494, 0.2027]], "relaxed_in": "r²SCAN+U (U = 2.5 eV on Fe)", "starting_structure": "a calculated one from the Materials Project"}, "ground_state": {"method": "r²SCAN+U", "program": "our DFT code", "energy_above_hull_meV_per_atom": 23, "magnetic_order": "antiferromagnetic"}, "run_times": {"this_property": ["Our DFT code, r²SCAN+U single point with density of states, 2 runs (56 atoms, 45 k-points, 360-point k-mesh for the density of states, spin-polarised): 13 min each on 16 vCPUs (AMD EPYC).", "Of these, the runs added for the analysis of the shells (methods run: r²SCAN+U) used 3.4 vCPU-hours.", "Of these, the runs added for the analysis of the band edges (methods run: r²SCAN+U) used 3.4 vCPU-hours.", "A calculation may also rest on runs that weren't added for it."]}}